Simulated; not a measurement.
{"property": "adsorption energy", "adsorbate": "Cl", "adsorbate_name": "chlorine atom", "adsorbate_formula": "Cl", "surface": "bare Rh(111)", "series": ["Adsorption of single atoms on bare Rh(111), changing the element", "Adsorption of Cl on the close-packed faces of bare metals, changing the metal"], "definition": "The energy of the slab with one adsorbate, less those of the relaxed clean slab and the free adsorbate, so that a negative one means binding. It has no zero-point, thermal or spin–orbit term.", "method": "Plane-wave PAW DFT, with a dipole correction and Gaussian smearing of 0.2 eV, extrapolated to none. r²SCAN+rVV10 relaxed the slabs at a cutoff of 570 eV with a shifted 2×2 mesh, and their energies are single points with a Γ-centred 3×3 mesh. rev-vdW-DF2, vdW-DF2 and RPBE each relaxed the lowest structure and its references again, with no search of its own (so a looser form may be lower in it) and with the slab scaled to its own lattice, at 510 eV (570 for vdW-DF2). The free adsorbate is in a box, at Γ with 0.01 eV of smearing. The DFT code's cutoffs are the middle of a smooth edge, and its single points have its search for lower electronic states. The slab's runs have no spin, though r²SCAN+rVV10 would lower the clean one's free energy at this smearing by 0.10 eV by making it magnetic, which is probably an artefact.", "slab": "The slab was cut from the bulk crystal, with 4 atomic layers. The lowest 2 are held at the bulk's places. Its cell has 64 Rh, and one adsorbate on one side, which is 1.01 per nm².", "search": "The learned potential PET-MAD with D3 and another learned potential proposed poses from 128 starts and 8 further moves. DFT took a few steps in 4 trials, and went on to relax 3. The search didn't look for reactions with the surface or for sites beneath it, which may lie lower. Starts were put in contact, so a barrier may lie between the gas and a structure here.", "known_errors": "Against 21 measured energies of atoms, CH₃, CO and NO on late transition metals, most at a higher coverage than ours, r²SCAN+rVV10 failed our check. It missed them by 0.55 eV on average (23% of their mean), always binding too strongly, and changes between like cases by 0.14 eV (38%). The other methods' errors in the energies were 20% in rev-vdW-DF2, 8% in vdW-DF2 and 8% in RPBE. For CO and NO alone r²SCAN+rVV10's error was 51%, and it put CO on another site on 4 of 5 metals where it is measured on top. None of those adsorbates had Cl. Against the RPA on its own structures, on Cu, Ru, Mo and TiN, r²SCAN+rVV10 bound molecules more strongly by 0.42 eV on average (44%, in 38 cases), and atoms and radicals by 0.45 eV (12%, in 17). rev-vdW-DF2 did so by 21% and 13%. In 70 random cases, two searches that were at least as thorough as this one differed by over 0.05 eV in five (by up to 1.2 eV, or about 50%), and in a sixth only one of them found a minimum with the molecule whole. So a lower structure is missed in a few per cent or more. In 25 cases, 1.3 to 2 times the area moved the energy by 0.02 eV on average (1%), and 0.19 at most. On ten metallic faces two more held layers moved CO's and O's energies by 0.06 eV on average (2%), and by 0.13 at most.", "adsorption_energy_eV": {"r²SCAN+rVV10": -3.78, "rev-vdW-DF2": -3.62, "vdW-DF2": -3.02, "RPBE": -3.04}, "the_same_from_half_of_Cl2_eV": {"r²SCAN+rVV10": -2.47, "rev-vdW-DF2": -2.21, "vdW-DF2": -1.88, "RPBE": -1.74}, "in_r²SCAN+rVV10": {"geometry": {"about": "A bond here is a distance within 0.4 Å of the sum of two covalent radii, or 0.3 Å with H.", "binding": "It is bonded to 3 Rh of the surface, in a hollow with no atom of the next layer beneath it.", "bonds_to_the_surface": {"adsorbate Cl to surface Rh": {"ang": [2.41, 2.42, 2.42], "bond_index_ICOBI": [0.27, 0.26, 0.26]}}, "height_of_its_lowest_Cl_over_the_outermost_Rh_ang": 1.85, "largest_move_in_the_slab_but_for_H_ang": {"Rh": 0.07}, "shortest_distance_to_its_periodic_images_ang": 10.71}, "parts_of_the_energy_eV": {"straining_the_slab": 0.1, "joining_the_two_in_those_shapes": -3.88}, "rVV10's_term_within_the_whole_eV": -0.2, "bader_charges_e": {"net_on_the_adsorbate's_atoms": -0.41, "at_its_closest_bonds_before_and_after": {"surface Rh": [-0.06, 0.07]}}, "work_function_clean_and_covered_eV": [5.23, 5.2], "d_band_centre_of_the_clean_site_from_the_fermi_level_eV": {"Rh": -1.91}, "moments_muB": {"free_adsorbate": 1.0, "clean_slab": 0.0, "slab_with_the_adsorbate": 0.0, "of_which_on_the_adsorbate_by_hirshfeld": 0.0}, "vibrations": {"about": "Harmonic and unscaled. The slab is fixed but for atoms bonded to the adsorbate (unless 6.5 or more times as heavy as their partner), so some modes are partly the slab's. The zero-point change is with all of it fixed. The adsorbed list has only modes with over 12% of their kinetic energy on the adsorbate. Modes against the surface are rough, and those under 100 cm⁻¹ aren't listed.", "adsorbed_per_cm": [266], "change_of_zero_point_energy_on_adsorption_eV": 0.03}, "other_relaxed_structures": [{"binding": "It is bonded to 3 Rh of the surface, in a hollow with an atom of the next layer beneath it.", "closest_bonds": ["adsorbate Cl to surface Rh, 2.41 Å", "adsorbate Cl to surface Rh, 2.43 Å"], "energy_from_the_same_zero_eV": -3.69}], "structure": {"about": "In Å, from the slab's nearest atom, with z along the outward normal.", "cell_ang": [[10.714, 0.0, 0.0], [-5.357, 9.279, 0.0], [0.0, 0.0, 23.0]], "adsorbate": ["Cl 1.37 -0.79 1.82"], "nearest_atoms_of_the_slab": ["Rh 0.00 0.00 0.00", "Rh 2.76 0.00 0.00", "Rh 1.39 -2.39 0.00", "Rh 1.38 2.33 -0.04", "Rh -1.33 -2.36 -0.04", "Rh 4.10 -2.37 -0.04", "Rh 1.39 0.74 -2.19", "Rh 0.05 -1.57 -2.19", "Rh 2.72 -1.57 -2.20", "Rh -2.65 -0.02 -0.04"]}}, "as_the_other_functionals_relaxed_it": {"rev-vdW-DF2": {"lattice_longer_by_percent": 0.6, "bond_from_its_Cl_to_Rh_ang": 2.42}, "vdW-DF2": {"lattice_longer_by_percent": 4.3, "bond_from_its_Cl_to_Rh_ang": 2.54}, "RPBE": {"lattice_longer_by_percent": 1.7, "bond_from_its_Cl_to_Rh_ang": 2.46}}, "orbital_levels_from_the_vacuum_eV": {"about": "An empty level within 1.2 eV of the vacuum is left out.", "r²SCAN+rVV10": {"free_adsorbate": {"highest_filled": -8.41, "lowest_empty": -7.13}}}, "runs_below": "They are those on the slab with its adsorbate, and any that ran out of memory. The references' had like inputs, and are left out with their warnings. The first steps were stopped after six on purpose, which the DFT code can call a failure.", "run_times": ["relaxations with a learned potential, and not DFT (65 atoms): 5 s on one shared H100.", "search for poses with the learned potential PET-MAD-S 1.6.0 and D3 (65 atoms): 285 s on 16 vCPUs (AMD EPYC).", "r²SCAN+rVV10 first steps from several poses in the DFT code (65 atoms): 502 s on 8 vCPUs (AMD EPYC).", "r²SCAN+rVV10 relaxation (65 atoms): 146 s on 8 vCPUs (AMD EPYC).", "r²SCAN+rVV10 forces at displaced structures, for vibrations, in the DFT code (65 atoms): 1,668 s on 8 vCPUs (AMD EPYC).", "r²SCAN+rVV10 single point, 2 runs (65 atoms): 441 to 771 s each on 8 vCPUs (AMD EPYC).", "rev-vdW-DF2 relaxation (65 atoms): 75 s on 8 vCPUs (AMD EPYC).", "rev-vdW-DF2 single point (65 atoms): 101 s on 8 vCPUs (Intel Xeon).", "vdW-DF2 relaxation (65 atoms): 115 s on 8 vCPUs (AMD EPYC).", "vdW-DF2 single point (65 atoms): 116 s on 8 vCPUs (AMD EPYC).", "RPBE relaxation (65 atoms): 61 s on 8 vCPUs (AMD EPYC).", "RPBE single point (65 atoms): 88 s on 8 vCPUs (Intel Xeon)."]}